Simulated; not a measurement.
{"formula": "MgVRh2", "space_group": "P4/mmm", "property": "altermagnetism and spin splitting", "method": {"name": "r²SCAN", "program": "dft", "known_error": "Its classing of a given order agreed with a second analysis for all 137 antiferromagnets in our tests, so it is as sure as the calculated order and structure."}, "notes": ["These values belong to the calculated collinear order, which may well not be the real one, and another order would have others.", "The remaining notes are on the crystal's structure and ground state.", "r²SCAN can give a metal moments that are too large, or that the real one lacks, and can choose the wrong order."], "caution": "The crystal's structure or ground state is in some doubt; see the notes after the results.", "values": {"is_altermagnet": false, "largest_spin_moment_within_a_sphere_μB": 1.02}, "structure": {"cell": {"a": 2.99, "c": 6.337}, "sites": [["Mg", "1a", 0, 0, 0], ["V", "1b", 0, 0, 0.5], ["Rh", "2h", 0.5, 0.5, 0.2646]], "relaxed_in": "r²SCAN", "starting_structure": "a calculated one from the Alexandria database"}, "ground_state": {"method": "r²SCAN", "program": "dft", "energy_above_hull_meV_per_atom": 12, "magnetic_order": "antiferromagnetic"}, "notes_on_the_results": {"notes": ["In the calculated order, spins are opposed in 1/4 of the V–V pairs at 2.99 Å and in half at 4.23 Å. The real crystal's pattern can be another.", "It isn't an altermagnet, since a translation takes one spin's atoms to the other's, which makes the two spins' bands the same at every k-point. None of the orders that were searched is one.", "The remaining notes are on the crystal's structure and ground state.", "In its magnetic order, a distortion strains the crystal by up to 0.3% and shifts atoms by up to 0.10 Å, which is averaged out in the structure that is given."]}}